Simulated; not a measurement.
{"formula": "Cu2O", "space_group": "P2_1/m", "property": "dielectric response", "method": {"name": "r²SCAN perturbation theory, at 0 K", "program": "dft", "known_error": "In our tests against measurements, in r²SCAN, electronic permittivities were typically 5% off (81 crystals)."}, "notes": ["HSE06, or a U, can also open a gap in a crystal that is really a metal, and an insulator's response then doesn't apply to it.", "The remaining notes are on the crystal's structure and ground state.", "r²SCAN binds monovalent Cu in oxides too weakly against divalent Cu and the metal, by about 0.1 eV for each Cu atom in our test against measurement. So it makes Cu₂O unstable against CuO and Cu, though the real one is stable.", "r²SCAN puts Cu's and Ag's filled d levels too high, so such a compound's gap is typically 0.8 to 1.5 eV too narrow, and can close."], "caution": "Some of these results are doubtful; see the notes after them.", "values": {"static_permittivity": null, "electronic_permittivity": null, "ionic_permittivity": null, "refractive_index": null, "principal_refractive_indices": null, "birefringence": null, "reflectance_below_the_gap": null, "electronic_polarisability_Å3_per_formula_unit": null, "static_permittivity_tensor": null, "electronic_permittivity_tensor": null, "born_charges_e": null, "infrared_active_frequencies_cm-1": null, "permittivity_that_each_adds": null, "other_optical_frequencies_cm-1": null, "highest_polar_longitudinal_frequency_cm-1": null}, "structure": {"cell": {"a": 3.211, "b": 5.191, "c": 4.547, "beta": 99.09}, "sites": [["Cu", "2a", 0, 0, 0], ["Cu", "2d", 0.5, 0, 0.5], ["O", "2e", 0.1433, 0.25, 0.2929]], "relaxed_in": "r²SCAN", "starting_structure": "a calculated one from the Open Quantum Materials Database"}, "ground_state": {"method": "r²SCAN", "program": "dft", "energy_above_hull_meV_per_atom": 162, "magnetic_order": "none"}, "notes_on_the_results": {"notes": ["No permittivity is given. In r²SCAN the crystal has no gap, so it screens a steady field completely.", "The crystal has no gap in r²SCAN, and a separate run found one of 0.36 eV in HSE06.", "The remaining notes are on the crystal's structure and ground state.", "The crystal's relaxation began in space group P2_1 with 6 atoms in the primitive cell, and ended within 0.03 Å of the higher symmetry of space group P2_1/m.", "Another structure of this formula, a measured one (COD 9007497) in space group Pn-3m, lies 136 meV per atom below the crystal."]}}